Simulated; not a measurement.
{"reaction": "La(OSiMe3)3 → La(OSiMe3)2 + OSiMe3", "what": "Loss of OSiMe3 from tris(trimethylsiloxo)lanthanum as a radical, in the gas", "ligands": {"OSiMe3": "trimethylsiloxo"}, "about": "Each species is calculated as one uncharged molecule in vacuum, in its lowest form found, whatever its form in a real solid, liquid or vapour. Molecules are chosen to fill series, and some have never been made.", "series": ["Loss of OSiMe3 from M(OSiMe3)3 as a radical, in the gas", "Loss of X from LaX3 as a radical, in the gas", "Loss of OSiMe3 from La(OSiMe3)Z2 as a radical, in the gas"], "method": {"program": "The DFT code, in Gaussian basis sets, with all electrons and scalar relativity (X2C).", "structures": "Shapes, conformers and spins were searched with the learned potential OrbMol-v2. The lowest few of each spin were then relaxed in PBE0-D3(BJ), which also gave the harmonic vibrations. That used x2c-TZVPPall on C and H, and the energies' basis on other atoms.", "energies": "Single points on those structures, each with a search for lower electronic states, in x2c-TZVPPall (quadruple zeta from K on) with added diffuse functions, and with no counterpoise correction. Open shells are unrestricted, and so is a singlet where that lowers it. Each species has the spin that is lowest in ωB97M-V, which is the main method. ωB97M(2) is a double hybrid. Its second-order term can fail badly for a partly filled d shell, above all in the first row.", "CCSD(T)": "On restricted Hartree–Fock orbitals, in x2c-TZVPPall, plus MP2's change on going to x2c-QZVPPall with added diffuse functions. Hf to Hg instead have cc-pwCVTZ-PP and cc-pwCVQZ-PP, with core potentials. The valence is correlated, with any shells just under it, and the rest is frozen. It isn't extrapolated to a complete basis.", "thermal_terms": "An ideal gas at 1 bar, of rigid rotors with PBE0-D3(BJ)'s unscaled harmonic vibrations. The entropy of modes under about 100 cm⁻¹ is damped by Grimme's formula. Only one conformer counts, so entropies and free energies of floppy molecules are rough. All the methods share these terms, and the spin–orbit shift.", "charges_and_bond_orders": "Intrinsic charges and spin populations come from the DFT code's own form of intrinsic atomic orbitals, and bond orders are Wiberg–Mayer indices in similar orbitals.", "spin_orbit_coupling": "Its shift is that of self-consistent two-component PBE0, in a triple-zeta basis with spin–orbit core potentials on heavy atoms. A light degenerate radical has its first-order lowering instead, and a free F, Cl or Br atom has its hydride's shift plus that lowering (an atom's from the DFT code's built-in PBE atom)."}, "check_against_measurements": "This reaction counts as unchecked, as the check had too few cases like it. On 30 measured transition metals' bond enthalpies (nearly all to F, Cl or methyl, and none of them to Zr or Hf), ωB97M-V is off by a mean of 18 kJ/mol (4.8%), and passes the marks that were set beforehand.", "check_of_the_search": "Of 139 random reactions that were searched again, with 2.5 times the effort and other random starts, 0 of 263 species and 2 of 32 saddles came out over 4 kJ/mol lower. The largest fall in a barrier was 41 kJ/mol (13%). The reaction enthalpies moved by a mean of 0.1 kJ/mol (0.04%). That leaves out 1 whose repeat hadn't ended.", "products_less_reactants": {"enthalpy_at_298_K_kJ_per_mol": {"ωB97M-V": 533.7, "PBE0-D3(BJ)": 513.4, "r²SCAN-D4": 507.2, "ωB97M(2)": 525.4, "CCSD(T)": 532.8}, "agreement": "The 5 values agree on its sign. They span 26 kJ/mol, or 5% of ωB97M-V's.", "its_parts_kJ_per_mol": {"ωB97M-V electronic energy": 540.1, "spin–orbit shift": -0.6, "PBE0-D3(BJ) zero-point energy": -5.2, "heating to 298 K": -0.7}, "PBE0-D3(BJ)_entropy_at_298_K_J_per_mol_K": 195, "ωB97M-V_Gibbs_energy_at_1_bar_kJ_per_mol": {"298 K": 476, "500 K": 433, "700 K": 390}, "D3(BJ)_dispersion's_part_of_PBE0's_value_kJ_per_mol": 17.9}, "the_broken_bond_in_PBE0-D3(BJ)": {"ligand": "OSiMe3", "distances_Å": {"La–O": 2.152}, "bond_order": 0.97, "relaxed_force_constant_N_per_m": 215, "ligand's_intrinsic_charge_e": -0.43, "ligand's_Bader_charge_e": -0.72, "electronic_energy_to_part_the_unrelaxed_fragments_kJ_per_mol": 535, "their_relaxation_afterwards_kJ_per_mol": {"the rest": -9, "the ligand": -7}}, "ceilings_on_the_rate": {"method": "A rough ceiling, as no path was searched: the equilibrium constant, times the rate at which the two products would rejoin if every collision of hard spheres 5 Å across did so, and at most kT/h. A barrier to rejoining, a change of spin or the need to line up makes the real rate lower, perhaps by powers of ten. It's the forward rate alone, in the high-pressure limit, so a small molecule at a reactor's pressure can be far slower, and a surface far faster. The rates aren't checked against measurements, and an error of 10 kJ/mol changes one 8-fold at 300 °C. The methods share their entropies, whose error can be tenfold too, and isn't in the spread.", "200 °C": {"log10_of_the_rate_per_s": {"ωB97M-V": -38.8, "PBE0-D3(BJ)": -36.5, "r²SCAN-D4": -35.8, "ωB97M(2)": -37.8, "CCSD(T)": -38.7}, "spread_across_methods_in_powers_of_ten": 2.9, "in_ωB97M-V": {"set_by": "the products' parting", "ΔH_kJ_per_mol": 531, "log10_of_the_prefactor_of_exp(−ΔH/RT)_per_s": 19.9}}, "300 °C": {"log10_of_the_rate_per_s": {"ωB97M-V": -28.4, "PBE0-D3(BJ)": -26.6, "r²SCAN-D4": -26.0, "ωB97M(2)": -27.7, "CCSD(T)": -28.3}, "spread_across_methods_in_powers_of_ten": 2.4, "in_ωB97M-V": {"set_by": "the products' parting", "ΔH_kJ_per_mol": 530, "log10_of_the_prefactor_of_exp(−ΔH/RT)_per_s": 19.9}}, "400 °C": {"log10_of_the_rate_per_s": {"ωB97M-V": -21.1, "PBE0-D3(BJ)": -19.6, "r²SCAN-D4": -19.1, "ωB97M(2)": -20.5, "CCSD(T)": -21.1}, "spread_across_methods_in_powers_of_ten": 2.1, "in_ωB97M-V": {"set_by": "the products' parting", "ΔH_kJ_per_mol": 529, "log10_of_the_prefactor_of_exp(−ΔH/RT)_per_s": 19.9}}}, "species": [{"species": "La(OSiMe3)3", "name": "tris(trimethylsiloxo)lanthanum", "formula": "C9H27LaO3Si3", "spin": "singlet", "starts_relaxed": {"by the learned potential": 48, "by DFT, until clearly higher": 2}, "in_PBE0-D3(BJ)": {"bonds_to_the_centre": [{"ligand": "OSiMe3", "count": 3, "distances_Å": {"La–O": 2.152}, "bond_order": 0.97, "relaxed_force_constant_N_per_m": 215, "ligand's_intrinsic_charge_e": -0.43}], "angles_degrees": {"O–La–O": [108]}, "centre's_charge_e": {"intrinsic": 1.3, "Bader": 2.17}, "dipole_moment_D": 4.22, "highest_filled_level_eV": -7.46, "orbital_gap_eV": 6.04, "zero_point_energy_kJ_per_mol": 901.8, "entropy_at_298_K_J_per_mol_K": 785, "strongest_harmonic_infrared_bands_[cm⁻¹,km/mol]": [[377, 274], [852, 423], [916, 1895], [1020, 436], [1269, 334]], "atoms_Å": "La 0.000 0.000 0.000; C -3.321 -2.944 -2.086; Si -1.510 -2.970 -1.612; C -1.128 -4.548 -0.679; C -0.460 -2.900 -3.164; O -1.168 -1.678 -0.670; H -3.565 -2.035 -2.641; H -3.957 -2.976 -1.198; H -3.581 -3.800 -2.715; H -1.729 -4.619 0.231; H -1.334 -5.432 -1.287; H -0.075 -4.580 -0.388; H -0.644 -1.975 -3.717; H 0.604 -2.939 -2.917; H -0.676 -3.736 -3.833; C 4.714 -0.353 0.221; Si 3.315 -1.559 0.527; C 3.651 -2.522 2.098; C 3.196 -2.748 -0.917; O 1.905 -0.743 0.671; H 4.812 0.351 1.050; H 5.670 -0.870 0.106; H 4.535 0.225 -0.689; H 2.851 -3.240 2.292; H 3.718 -1.853 2.959; H 4.590 -3.077 2.031; H 3.026 -2.209 -1.853; H 4.112 -3.332 -1.033; H 2.369 -3.449 -0.778; C 2.236 0.392 -3.668; Si 0.937 1.651 -3.177; C -0.451 1.628 -4.434; C 1.711 3.355 -3.129; O 0.349 1.272 -1.699; H 3.049 0.365 -2.938; H 1.804 -0.611 -3.728; H 2.671 0.623 -4.643; H -0.087 1.867 -5.436; H -0.921 0.642 -4.475; H -1.224 2.356 -4.176; H 2.531 3.388 -2.407; H 0.977 4.110 -2.838; H 2.113 3.638 -4.105"}}, {"species": "La(OSiMe3)2", "name": "bis(trimethylsiloxo)lanthanum", "formula": "C6H18LaO2Si2", "spin": "doublet", "⟨S²⟩_in_ωB97M-V": 0.75, "starts_relaxed": {"by the learned potential": 32, "by DFT, until clearly higher": 3}, "in_PBE0-D3(BJ)": {"bonds_to_the_centre": [{"ligand": "OSiMe3", "count": 2, "distances_Å": {"La–O": 2.101}, "bond_order": 1.11, "relaxed_force_constant_N_per_m": 249, "ligand's_intrinsic_charge_e": -0.36}], "angles_degrees": {"O–La–O": [105]}, "centre's_charge_e": {"intrinsic": 0.72, "Bader": 1.41}, "centre's_intrinsic_spin_population": 1.01, "dipole_moment_D": 1.05, "highest_filled_level_eV": -3.55, "orbital_gap_eV": 2.11, "zero_point_energy_kJ_per_mol": 601.2, "entropy_at_298_K_J_per_mol_K": 613, "strongest_harmonic_infrared_bands_[cm⁻¹,km/mol]": [[858, 150], [892, 971], [971, 1095], [1271, 221], [3127, 146]], "atoms_Å": "La 0.000 0.000 0.000; C 3.395 1.178 -2.866; Si 3.036 1.781 -1.133; C 4.585 1.693 -0.090; C 2.408 3.543 -1.193; O 1.878 0.824 -0.459; H 4.158 1.794 -3.349; H 2.496 1.212 -3.486; H 3.754 0.147 -2.853; H 4.389 2.035 0.929; H 4.960 0.669 -0.035; H 5.377 2.319 -0.508; H 2.170 3.908 -0.191; H 3.154 4.215 -1.624; H 1.503 3.616 -1.800; C -3.709 1.553 -2.785; Si -1.983 2.092 -2.313; C -0.879 2.089 -3.824; C -2.028 3.805 -1.565; O -1.373 1.039 -1.203; H -4.365 1.539 -1.912; H -3.700 0.549 -3.215; H -4.146 2.231 -3.522; H -1.255 2.770 -4.591; H -0.820 1.090 -4.263; H 0.136 2.403 -3.568; H -1.027 4.131 -1.272; H -2.424 4.536 -2.275; H -2.661 3.826 -0.675"}}, {"species": "OSiMe3", "name": "trimethylsiloxyl radical", "formula": "C3H9OSi", "smiles": "C[Si](C)(C)[O]", "spin": "doublet", "⟨S²⟩_in_ωB97M-V": 0.754}], "run_times": ["search over shapes, conformers and spins, with the learned potential OrbMol-v2, 3 runs (14 to 43 atoms): 21 to 606 s each on 4 vCPUs (AMD EPYC).", "PBE0-D3(BJ) relaxations and vibrations, in the DFT code, 2 runs (29 to 43 atoms): 1,524 to 4,361 s each on 16 vCPUs (AMD EPYC).", "single points in four functionals, with PBE0's charges and bond orders, in the DFT code, 2 runs (29 to 43 atoms): 531 to 882 s each on 16 vCPUs (AMD EPYC).", "PBE0-D3(BJ) relaxations and vibrations, in the DFT code (14 atoms): 65 s on 4 vCPUs (AMD EPYC).", "single points in four functionals, with PBE0's charges and bond orders, in the DFT code (14 atoms): 90 s on 4 vCPUs (AMD EPYC).", "PBE0 single points without and with spin–orbit coupling, in the DFT code (43 atoms): 43 s on 16 vCPUs (AMD EPYC).", "CCSD(T) in a triple-zeta basis, and MP2 in a quadruple-zeta one, in the DFT code, 2 runs (29 to 43 atoms): 238 to 250 s each on one H200.", "PBE0 single points without and with spin–orbit coupling, in the DFT code (29 atoms): 464 s on 8 vCPUs (AMD EPYC).", "PBE0 single points without and with spin–orbit coupling, in the DFT code (14 atoms): 49 s on 4 vCPUs (AMD EPYC).", "CCSD(T) in a triple-zeta basis, and MP2 in a quadruple-zeta one, in the DFT code (14 atoms): 172 s on 16 vCPUs (AMD EPYC).", "PBE0-D3(BJ) single points of the two unrelaxed fragments, in the DFT code (29 atoms): 47 s on 16 vCPUs (Intel Xeon)."]}